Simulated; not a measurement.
{"formula": "Nb4Mn2In5", "space_group": "P2/m", "property": "magnetic moments under pressure", "method": {"name": "r²SCAN, from cells of slightly less and more volume with the shape and atoms relaxed, at 0 K", "program": "dft", "known_error": "In our tests of r²SCAN on three strongly magnetic metals, the net moment's fall with pressure was within 12% of the measured one in two of them, but three times too small in YFe₂, and in 29 crystals whose d ln m/d ln V was 1 or more, another meta-GGA found no magnetic order in half, and typically differed by a factor of two in the rest."}, "notes": ["The remaining notes are on the crystal's structure and ground state.", "r²SCAN can give a metal moments that are too large, or that the real one lacks, and can choose the wrong order."], "values": {"log_moment_slope_with_log_volume": 4.5, "hydrostatic_bulk_modulus_GPa": 107}, "structure": {"cell": {"a": 7.356, "b": 3.164, "c": 8.952, "beta": 95.56}, "sites": [["Nb", "2m", 0.2967, 0, 0.5633], ["Nb", "2m", 0.3123, 0, 0.1615], ["Mn", "2n", 0.4247, 0.5, 0.3657], ["In", "1b", 0, 0.5, 0], ["In", "2n", 0.0388, 0.5, 0.3347], ["In", "2n", 0.3454, 0.5, 0.8614]], "relaxed_in": "r²SCAN", "starting_structure": "a calculated one from the Alexandria database"}, "ground_state": {"method": "r²SCAN", "program": "dft", "energy_above_hull_meV_per_atom": 107, "magnetic_order": "antiferromagnetic"}, "notes_on_the_results": {"notes": ["With 2% less and more volume (steps of 0.02 in ln V), and the shape and atoms relaxed, in the same magnetic order, the pressure changes by +2.25 and −2.02 GPa, which is a bulk modulus of 107 GPa. Each 1% of volume changes a by 0.35%, b by 0.37% and c by 0.29%, and the angles too.", "The integral of the spin density's size, which is 0.56 μB per atom, changes by −8.96% when squeezed and by +9.05% when stretched, so d ln m/d ln V is 4.50."]}, "run_times": {"this_property": ["r²SCAN relaxation in a fixed cell, 9 runs (22 atoms, 234 k-points, spin-polarised): from 79 s (2 steps) to 3.3 min (5 steps) on 16 vCPUs (Intel Xeon), summing to 20 min."]}}